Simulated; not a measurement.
{"step": "CH3OH* → CH3* + OH*", "covered_by": "O*, 12 in the cell, or 8.9 a nm²", "face": "Ru(10-15)", "about": "Part of a network of reactions for the thermal atomic layer deposition of Ru on itself. The slab was cut from the crystal at rev-vdW-DF2's lattice (a = 2.711, c = 4.276 Å), and is 7.2 Å thick, with its lowest 50% of atoms held. It has narrow (0001) terraces, between steps of both close-packed sorts. In rev-vdW-DF2's tests of this slab with Cl, CO and an adatom, a finer k-mesh than the energies' moved an energy of adsorption by up to 0.01 eV (0.6%), a wider cell (where the site was the same) by 0.01 eV (0.6%), and more held layers by 0.13 eV (7.0%), where the percentages are of those energies' mean size.", "method": "Plane-wave PAW DFT in our DFT code. rev-vdW-DF2 made the structures and vibrations, from starts that learned potentials proposed, and r²SCAN+rVV10, optB88-vdW and RPBE are single points on those structures. optB88-vdW is close kin to rev-vdW-DF2, so their agreement shows little. RPBE has no dispersion, so it binds large fragments too weakly, to the slab and to each other. A star marks what is adsorbed. Energies are electronic, with no zero-point energy unless they say so. PET-MAD ran with D3 dispersion. The slab is Ru80, with its lowest 40 atoms held, in a cell of 1.35 nm² by 25 Å, with a dipole correction. Its k-mesh is 2×2 shifted for structures and 3×3 for energies, which are extrapolated from a Gaussian smearing of 0.2 eV. Each energy had a search for lower electronic states. rev-vdW-DF2's also tested for a magnet, and the other methods have spin only where it found one. In a bond or a structure the slab's atoms are marked (s) and the layer's (l), and z is from the slab's highest atom under the layer alone. Atoms count as bonded within 1.22 times the sum of their covalent radii plus 0.1 Å, and hollows of different stacking aren't told apart. Wavenumbers are with the slab held still, so by the reduced mass the stretch of a bond to one of its atoms is too low, by up to about half where that atom is much the lighter. The layer is held still too, so the stretch of a heavy atom's bond to one of its light atoms can be several times too low. The layer's copies are spectators, and whatever the equation names is added to them. Every structure has that same count, which stay whole on the slab but are arranged anew, and its energy is taken against the layer alone, as its own search arranged it, which needn't be the lowest way. What is added can squeeze the spectators into the rest of a small cell, which can cost more than on a wide face at this coverage. Only a metal atom that is added, bare or in a complex, may bond to spectators, and not if one of its ligands is their like. Any other bond to one counts as another species, and so as another step. Whether such a layer would form, or last at a process's temperature, isn't tested here. Each reactant and product is at its lowest found, in a cell of its own with the whole layer.", "the_layer_alone_in_rev-vdW-DF2": {"copies_by_their_bonds": {"O to 3 Ru": 8, "O to 2 Ru": 4}}, "search": "The learned potential PET-MAD began 18 scans and 40 guesses with the bonds half made, tried tops in 112 further arrangements of the spectators, and refined the lowest. A further search put DFT's top on the clean face among the spectators. DFT tried only the lowest few paths, and a lower one may exist. Moves between sites, of the spectators too, are taken to be faster than the step.", "known_errors": ["Against 15 barriers of small molecules on Ru, Rh, Ir and NiAl, derived from measurements (three are those of functionals that match molecular beams, one of them RPBE), the mean absolute error was 0.41 eV (46% of the mean size) in rev-vdW-DF2, 0.50 (55%) in r²SCAN+rVV10, 0.35 (39%) in optB88-vdW and 0.16 (18%) in RPBE. On average rev-vdW-DF2 put the 7 from the gas 0.56 eV (77%) too low, the 5 splittings on the surface 0.29 eV (31%) too low and the 3 recombinations 0.28 eV (22%) too high. In rev-vdW-DF2, 29 differences between them of over 0.2 eV (0.87 on average) were 58% off, and 86% had the right sign. So rev-vdW-DF2 missed our pass mark (0.2 eV and 25%, with differences under 50% off and 85% right in sign). RPBE met it. Trends between faces are barely tested. No measured case had a halogen, a precursor or a large ligand, or was on Mo or a silicide.", "That check is of clean faces. Among spectators only two values were checked, water's binding among O on Ru and CO's barrier to burning among O on Rh (with 0.44 of a layer, against the measured 0.5), and the mean absolute error was 0.18 eV (20% of the mean size) in rev-vdW-DF2, 0.33 (37%) in r²SCAN+rVV10, 0.18 (21%) in optB88-vdW and 0.27 (30%) in RPBE. These are too few for a pass.", "A lower arrangement may exist. A fragment that is no step's reactant has seldom had such a start.", "Of 161 random states and tops on covered faces, a search twice as long from another seed found one lower by over 0.1 eV for 29 (18%), by 1.12 eV at most, and only a higher one for 25. It found one for 1 of the 2 that had none.", "In 14 random cases with no spin in the narrower cells, VASP's r²SCAN+rVV10 gave the saddles' heights over their two ends within 0.008 eV of this program's on average (1.0% of their mean size), and 0.04 eV at worst."], "outcome": "The top is a saddle that was converged on DFT's forces, with a negative curvature along its mode. DFT relaxations from its two sides gave the structures before and after it. Those could stop at 0.05 eV/Å, so either may be a shelf and no true minimum.", "top_above_the_reactants_eV": {"covered": {"rev-vdW-DF2": 1.78, "r²SCAN+rVV10": 1.95, "optB88-vdW": 1.73, "RPBE": 1.82, "range": "0.22 eV, 12% of their mean size (0.22 eV without RPBE)"}, "clean": {"rev-vdW-DF2": 1.18, "r²SCAN+rVV10": 1.24, "optB88-vdW": 1.22, "RPBE": 1.31}}, "top_above_the_free_molecule_eV": {"covered": {"rev-vdW-DF2": 0.67, "r²SCAN+rVV10": 0.64, "optB88-vdW": 0.56, "RPBE": 1.45, "range": "0.89 eV, 107% of their mean size (0.11 eV without RPBE)", "signs": "agree"}, "clean": {"rev-vdW-DF2": 0.16, "r²SCAN+rVV10": 0.04, "optB88-vdW": 0.18, "RPBE": 0.9}}, "top_above_the_products_eV": {"covered": {"rev-vdW-DF2": 1.71, "r²SCAN+rVV10": 1.99, "optB88-vdW": 1.62, "RPBE": 1.55, "range": "0.44 eV, 26% of their mean size (0.37 eV without RPBE)"}, "clean": {"rev-vdW-DF2": 2.53, "r²SCAN+rVV10": 2.73, "optB88-vdW": 2.53, "RPBE": 2.58}}, "reaction_energy_eV": {"covered": {"rev-vdW-DF2": 0.06, "r²SCAN+rVV10": -0.04, "optB88-vdW": 0.12, "RPBE": 0.27, "range": "0.31 eV, 253% of their mean size (0.16 eV without RPBE)", "signs": "differ"}, "clean": {"rev-vdW-DF2": -1.35, "r²SCAN+rVV10": -1.49, "optB88-vdW": -1.31, "RPBE": -1.27}}, "rise_of_the_top_from_the_clean_face_eV": {"rev-vdW-DF2": 0.51, "r²SCAN+rVV10": 0.6, "optB88-vdW": 0.39, "RPBE": 0.55, "range": "0.21 eV, 41% of their mean size (0.21 eV without RPBE)", "signs": "agree"}, "rates": {"about": "By transition-state theory, at kT/h over the highest in free energy of the top and the two sides, with no tunnelling, diffusion or count of equivalent paths. Where two fragments meet, a constant is per site, and is to be multiplied by both coverages. The adsorbate's atoms vibrate harmonically on a rigid slab, with imaginary modes and those under 50 cm⁻¹ raised to that, which understates the entropy of what is loosely bound. They leave out the layer's own vibrations and the entropy of its arrangements.", "°C": [200, 300, 400], "forward": {"rev-vdW-DF2_zero_point_change_to_the_top_eV": -0.14, "rev-vdW-DF2_prefactor_over_the_top_at_300_°C_per_s": "6.8e+12", "log10_rate_constant_per_s": {"rev-vdW-DF2": [-4.8, -1.6, 0.6], "r²SCAN+rVV10": [-6.6, -3.1, -0.6], "optB88-vdW": [-4.3, -1.2, 0.9], "RPBE": [-5.2, -2.0, 0.3], "range": [2.3, 1.9, 1.5], "range_without_RPBE": [2.3, 1.9, 1.5]}}, "backward": {"rev-vdW-DF2_zero_point_change_to_the_top_eV": 0.0, "rev-vdW-DF2_prefactor_over_the_top_at_300_°C_per_s": "1.5e+13", "log10_rate_constant_per_s": {"rev-vdW-DF2": [-5.2, -1.9, 0.4], "r²SCAN+rVV10": [-8.1, -4.3, -1.7], "optB88-vdW": [-4.1, -1.1, 1.1], "RPBE": [-3.4, -0.5, 1.6], "range": [4.7, 3.8, 3.3], "range_without_RPBE": [4.0, 3.2, 2.8]}}, "from_the_gas": {"about": "Of an ideal gas that is trapped at every collision, and then either leaves or takes this step, on 15 sites a nm². It assumes a free way to where the path begins, which may be a ready hole in the layer, so the real chance may be orders of magnitude lower.", "collisions_per_site_and_s_at_10_Pa": [14000.0, 13000.0, 12000.0], "log10_chance_per_collision_if_the_way_in_is_free": {"rev-vdW-DF2": [-10.6, -9.3, -8.3], "r²SCAN+rVV10": [-10.3, -9.0, -8.1], "optB88-vdW": [-9.4, -8.3, -7.5], "RPBE": [-18.9, -16.2, -14.2], "range": [9.5, 7.9, 6.7], "range_without_RPBE": [1.2, 1.0, 0.8]}}}, "in_rev-vdW-DF2": {"apart": {"CH3OH*": "O to 1 Ru", "CH3*": "C to 2 Ru", "OH*": "O to 2 Ru"}, "along_the_path": {"before": {"eV_against_the_top_on_the_structures_mesh": -1.52, "parting_C1–O5_Å": 1.46, "bonded": "O to 1 Ru"}, "top": {"eV_against_the_top_on_the_structures_mesh": 0.0, "parting_C1–O5_Å": 2.04, "bonded": "O to 2 Ru"}, "after": {"eV_against_the_top_on_the_structures_mesh": -1.47, "parting_C1–O5_Å": 2.83, "bonded": "C to 2 Ru; O to 2 Ru"}}, "at_the_top": {"bonds_to_the_slab_Å": {"O5–Ru(s)": [2.11, 2.17]}, "own_bonds_Å": {"C1–H2": 1.1, "C1–H3": 1.09, "C1–H4": 1.09, "O5–H6": 0.98}, "bader_charge_e": -0.06, "bader_charges_e": {"C1": 0.01, "H2": 0.09, "H3": 0.12, "H4": 0.09, "O5": -0.95, "H6": 0.58}, "work_function_eV": {"the_layer_alone": 6.38, "with_it": 5.69}, "wavenumbers_cm-1": "502i 107 128 166 206 225 395 595 635 755 839 1066 1354 1374 2965 3123 3191 3575", "to_the_nearest_spectators_Å": ["O5–O(l) 2.79", "C1–O(l) 2.90", "O5–O(l) 3.02"], "structure_Å": "C1 0.00 0.00 2.13; H2 -0.39 -0.65 1.34; H3 -0.70 0.74 2.51; H4 0.71 -0.45 2.82; O5 1.13 1.60 1.57; H6 1.85 1.60 2.23; Ru(s) 1.26 3.10 0.01; Ru(s) 1.56 0.29 -0.03; O(l) 1.08 4.38 1.38; O(l) -1.29 1.40 -0.05; O(l) 2.88 -0.80 1.04"}}, "run_times": ["a search for a fragment's layers with the learned potential PET-MAD (112 atoms): 3,385 s on 16 vCPUs (AMD EPYC).", "anneals by molecular dynamics, and relaxations with a learned potential, and not DFT (92 atoms): 122 s on one shared H100.", "relaxations with a learned potential, and not DFT (92 atoms): 2 s on one shared H100.", "rev-vdW-DF2 relaxation of a slab in our DFT code, 5 runs (92 atoms): 61 to 129 s each on 16 vCPUs (AMD EPYC).", "rev-vdW-DF2 single point on a slab in our DFT code, with a search for lower electronic states, 4 runs (92 to 98 atoms): 26 to 1,300 s each on 16 vCPUs (AMD EPYC, Intel Xeon).", "a search for a fragment's poses with the learned potential PET-MAD (86 atoms): 232 s on 16 vCPUs (AMD EPYC).", "a search for a step's saddles with the learned potential PET-MAD, 3 runs (86 to 98 atoms): 1,103 to 1,767 s each on 16 vCPUs (AMD EPYC, Intel Xeon).", "a search for a fragment's poses among spectators with the learned potential PET-MAD (98 atoms): 501 s on 16 vCPUs (AMD EPYC).", "rev-vdW-DF2 search for a saddle and its ends in our DFT code, with the learned potential PET-MAD choosing the steps (98 atoms): 7,401 s on 16 vCPUs (Intel Xeon).", "r²SCAN+rVV10 single point on a slab in our DFT code, with a search for lower electronic states, 2 runs (92 to 98 atoms): 216 to 371 s each on 16 vCPUs (AMD EPYC).", "optB88-vdW single point on a slab in our DFT code, with a search for lower electronic states, 2 runs (92 to 98 atoms): 192 to 290 s each on 16 vCPUs (Intel Xeon).", "RPBE single point on a slab in our DFT code, with a search for lower electronic states, 2 runs (92 to 98 atoms): 96 to 131 s each on 16 vCPUs (Intel Xeon).", "rev-vdW-DF2 force constants of an adsorbate by finite differences in our DFT code (98 atoms): 723 s on 16 vCPUs (AMD EPYC)."]}